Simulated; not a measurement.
{"formula": "La3NiPd", "space_group": "P2_1/m", "property": "electric field gradients and quadrupole couplings", "method": {"name": "r²SCAN", "program": "our DFT code", "known_error": "In our tests on 74 crystals, 83 quadrupole couplings of various elements lay typically 10% from the measured ones, and within 25% four times in five, though small ones can be far off."}, "notes": ["The gradients are for atoms at rest. Vzz is the tensor's principal value of largest size. A coupling is the size of eQVzz/h, for the isotope's tabulated quadrupole moment Q (Stone, IAEA, INDC(NDS)-0833, 2021). A site's number counts its element's sites in the structure's order.", "The gradient at Pd is what is left of large parts that cancel. In our repeats of gradients over 0.3 × 10²¹ V/m² that passed our other checks, our DFT code's and VASP's sizes differed by over a quarter at 3 of 36 sites of Pd and 12 of 55 of Pt.", "The gradient at Ni is less sure than the known error says. In our repeats of gradients over 0.3 × 10²¹ V/m² that passed our other checks, our DFT code's and VASP's sizes differed by over a quarter at 17 of 48 sites of Ni and 12 of 44 of Ir, against 4% of all others."], "caution": "Some of these results are doubtful; see the notes after them.", "values": {"sites": {"La1": {"Vzz_1e21_V_per_m2": 6.27, "asymmetry": 0.33, "Vzz_axis": "at 44° to its shortest bond (to Ni)", "isotope": "139La", "quadrupole_coupling_size_MHz": 31.2, "highest_NQR_line_MHz": 6.62}, "La2": {"Vzz_1e21_V_per_m2": 9.31, "asymmetry": 0.67, "Vzz_axis": "along a", "isotope": "139La", "quadrupole_coupling_size_MHz": 46.4, "highest_NQR_line_MHz": 9.46}, "La3": {"Vzz_1e21_V_per_m2": -10.4, "asymmetry": 0.77, "Vzz_axis": "at 79° to its shortest bond (to Pd)", "isotope": "139La", "quadrupole_coupling_size_MHz": 51.7, "highest_NQR_line_MHz": 10.4}, "Ni": {"Vzz_1e21_V_per_m2": 5.87, "asymmetry": 0.4, "isotope": "61Ni", "quadrupole_coupling_size_MHz": 23.0, "highest_NQR_line_MHz": 11.8}, "Pd": {"Vzz_1e21_V_per_m2": -7.67, "asymmetry": 0.04, "isotope": "105Pd", "quadrupole_coupling_size_MHz": 122, "highest_NQR_line_MHz": 36.7}}}, "structure": {"cell": {"a": 8.469, "b": 3.988, "c": 8.432, "beta": 107.58}, "sites": [["La", "2e", 0.0609, 0.25, 0.2471], ["La", "2e", 0.3208, 0.25, 0.9771], ["La", "2e", 0.6509, 0.25, 0.3949], ["Ni", "2e", 0.071, 0.25, 0.5795], ["Pd", "2e", 0.6438, 0.25, 0.7509]], "relaxed_in": "r²SCAN", "starting_structure": "a calculated one from the Alexandria database"}, "ground_state": {"method": "r²SCAN", "program": "our DFT code", "energy_above_hull_meV_per_atom": 36, "magnetic_order": "none"}, "notes_on_the_results": {"notes": ["At Ni and Pd, a coarser mesh of k-points may change the gradient by up to a quarter, or by 0.04 × 10²¹ V/m² where it is small.", "The remaining notes are on the crystal's structure and ground state.", "Another structure of this formula, one from Alexandria in space group C2/m, lies 6 meV per atom below the crystal."]}, "run_times": {"this_property": ["Our DFT code, r²SCAN single point with electric field gradients, 2 runs (10 atoms): 34 s (704 k-points) and 51 s (1,430 k-points) on 16 vCPUs (AMD EPYC)."]}}